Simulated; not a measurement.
{"formula": "Cr2AlC", "space_group": "P6_3/mmc", "property": "relaxed structure and ground state", "method": {"name": "revPBE", "program": "dft", "in_general": "The crystal is relaxed with density functional theory in a plane-wave PAW code, using revPBE, a GGA functional, with spin. DFT starts from a learned potential's guess (PET-MAD or PET-OMat) where that lies near the starting structure, and from the starting structure too where the guess goes far. A few collinear magnetic orders are tried wherever a moment survives, and the relaxation keeps the starting symmetry unless such an order lowers it. All this is at 0 K, for perfectly ordered crystals, without zero-point energy, spin–orbit coupling, a Hubbard U or long-range dispersion forces."}, "caution": "Some of these results are doubtful; see the notes after them.", "values": {"volume_Å3_per_atom": 11.35, "density_g_per_cm3": 5.23, "formation_energy_eV_per_atom": -0.165, "band_gap_eV": 0.0, "magnetic_order": "antiferromagnetic", "net_spin_moment_μB_per_formula_unit": 0.0, "largest_atomic_spin_moment_μB": 0.7}, "structure": {"cell": {"a": 2.863, "c": 12.791}, "sites": [["Cr", "4f", "1/3", "2/3", 0.5843], ["Al", "2c", "1/3", "2/3", 0.25], ["C", "2a", 0, 0, 0]], "relaxed_in": "revPBE", "starting_structure": "a calculated one from the Materials Project", "before_relaxation": {"space_group": "P6_3/mmc", "cell": {"a": 2.825, "c": 12.601}, "sites": [["Cr", "4f", "1/3", "2/3", 0.5851], ["Al", "2c", "1/3", "2/3", 0.25], ["C", "2a", 0, 0, 0]]}}, "notes_on_the_results": {"notes": ["Relaxed Cr₂AlC: space group P6_3/mmc, 8 atoms in the primitive cell, 11.35 Å³ per atom, 5.23 g/cm³", "Neighbours: Cr has 3 C at 1.97 Å, 3 Al at 2.69 Å and 9 Cr (3 at 2.72 and 6 at 2.86 Å). Al has 6 Cr at 2.69 Å and 6 Al at 2.86 Å [anticuboctahedron]. C has 6 Cr at 1.97 Å [CCr₆ octahedron].", "Formation energy: −0.165 eV per atom, from antiferromagnetic bcc Cr (space group Im-3m), fcc Al (space group Fm-3m) and graphite (space group P6_3/mmc).", "Magnetism: antiferromagnetic, with no net moment. Spins are opposed in 2/3 of the Cr–Cr pairs at 2.72 Å and in 2/3 at 2.86 Å. The spins form alternating (110) layers, 1.4 Å apart. The moments within atomic spheres, whose radii are about 0.4 of each atom's shortest bond and so grow with it, are Cr ±0.70, C ±0.03 μB.", "This is the lowest state found from 16 collinear starts. On the structure relaxed from parallel spins, rougher runs with fewer k-points give the states these energies in meV per Cr, by the share of Cr–Cr pairs that are opposed: this order (2/3 at 2.71 Å), −13.1; 1/3 at 2.71 Å (0.5 μB on Cr), −4.6; no moments, 0. With each relaxed and with the full k-points, this state lies 13.9 meV per Cr below the state without moments.", "This order shifts atoms by up to 0.01 Å, which is averaged out in the structure above.", "Band gap (revPBE): none, so it is a metal. The density of states at the Fermi level, averaged over about 0.1 eV, is 0.65 per eV per atom."]}, "run_times": {"this_calculation": ["revPBE single point, 17 runs: from 7 s (8 atoms, 432 k-points, light settings) to 37 s (16 atoms, 216 k-points, spin-polarised, light settings) on 4 vCPUs (Intel Xeon), summing to 4.7 min.", "revPBE single point (16 atoms, 600 k-points, spin-polarised): 12 s on 16 vCPUs (AMD EPYC).", "revPBE relaxation, 5 runs (8 atoms): from 15 s (507 k-points, spin-polarised, 5 steps) to 54 s (441 k-points, spin-polarised, 11 steps) on 4 vCPUs (Intel Xeon), summing to 2.3 min.", "revPBE relaxation (16 atoms, 216 k-points, spin-polarised, 5 steps): 9 s on 16 vCPUs (AMD EPYC).", "revPBE single point, 2 runs (8 atoms, 432 k-points, spin-polarised, light settings): 18 to 33 s each on 4 vCPUs (Intel Xeon).", "revPBE single point (8 atoms, 432 k-points, spin-polarised, light settings): 46 s on 16 vCPUs (AMD EPYC).", "revPBE single point with band energies (16 atoms, 600 k-points, bands at 222 k-points, spin-polarised): 20 s on 16 vCPUs (AMD EPYC).", "Together these used 54 vCPU-minutes."]}}